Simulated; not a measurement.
{"formula": "Bi", "space_group": "R-3m", "property": "relaxed structure and ground state", "method": {"name": "OFR2", "program": "VASP 6.6.1", "in_general": "The crystal is relaxed with density functional theory in VASP, a plane-wave PAW code, using OFR2, a meta-GGA functional that takes the density's Laplacian in place of the orbitals' kinetic energy, with spin. DFT starts from a learned potential's guess (PET-MAD or PET-OMat) where that lies near the starting structure, and from the starting structure too where the guess goes far. A few collinear magnetic orders are tried wherever a moment survives, and the relaxation keeps the starting symmetry unless such an order lowers it. All this is at 0 K, for perfectly ordered crystals, without zero-point energy, spin–orbit coupling, a Hubbard U or long-range dispersion forces. VASP gives the energies, forces and stresses, and our own optimiser moves the atoms and the cell, with the stress corrected for the finite cutoff. In our tests 14 of 17 magnets with up to four atoms gave a result, for 4 to 38 core-hours each, and most larger ones hadn't after three hours on 16 CPUs. Its stress missed its energy's slope by enough to move the volumes of elemental H, Mn and Fe by 4 to 5%, and its forces on Zr were noisy by up to 0.08 eV/Å. Two elements that it doesn't take here converged in it to energies that seem too low by over 0.1 eV per atom, and a compound could do the same."}, "structure": {"cell": {"a": 4.52, "c": 11.746}, "sites": [["Bi", "6c", 0, 0, 0.2348]], "relaxed_in": "OFR2", "starting_structure": "a measured one from the Crystallography Open Database", "before_relaxation": {"space_group": "R-3m", "cell": {"a": 4.546, "c": 11.862}, "sites": [["Bi", "6c", 0, 0, 0.2339]]}}, "values": {"volume_Å3_per_atom": 34.64, "density_g_per_cm3": 10.02, "formation_energy_eV_per_atom": 0.0, "band_gap_eV": 0.0, "magnetic_order": "none"}, "measured": ["Measured at 298 K: a = 4.546 Å and c = 11.862 Å (Schiferl and Barrett, Journal of Applied Crystallography, 1969; COD 9009658). The relaxed volume is 2.1% smaller. In the measured cell, the relaxed fractional coordinates put every atom within 0.02 Å of its measured place."], "notes_on_the_results": {"notes": ["Relaxed Bi: space group R-3m, 2 atoms in the primitive cell, 34.64 Å³ per atom, 10.02 g/cm³", "Neighbours: Bi has 6 Bi (3 at 3.06 and 3 at 3.49 Å) [octahedron, uneven bonds, angles 81 to 95°].", "The strongest bonds, judged by their lengths, form a three-dimensional network, which would be layers without the Bi–Bi bonds of 3.49 Å or more.", "Formation energy: 0.000 eV per atom, from rhombohedral Bi (space group R-3m).", "Magnetism: no moments survive from a start with parallel spins.", "Band gap (OFR2): none, as the valence and conduction bands overlap, by at least 0.28 eV. The density of states at the Fermi level, averaged over about 0.1 eV, is 0.07 per eV per atom."]}, "run_times": {"this_calculation": ["VASP, OFR2 single point (2 atoms, 4×4×4 k-mesh, spin-polarised, light settings): 34 s on 4 vCPUs (AMD EPYC).", "The learned potential PET-OMat, finite-difference Hessian to precondition DFT's relaxation, 3 runs (2 atoms): 9 to 11 s each on 4 vCPUs (AMD EPYC), summing to 29 s.", "VASP, OFR2 relaxation, 3 runs (2 atoms): from 4.7 min (5×5×5 k-mesh, 3 steps) to 5.0 min (5×5×5 k-mesh, 5 steps) on 4 vCPUs (Intel Xeon), summing to 14 min.", "VASP, OFR2 single point with band energies (2 atoms, 7×7×7 k-mesh, bands at 818 k-points): 5.4 min on 4 vCPUs (AMD EPYC).", "Together these used 83 vCPU-minutes."]}}